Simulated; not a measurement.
{"formula": "Sc5Ge4", "space_group": "Pnma", "property": "surface energy and work function", "of": {"face": "(0 0 1)", "termination": "half a plane of Sc, with 2 Ge at 0.21 Å beneath it as cut"}, "method": {"name": "r²SCAN on a slab", "program": "dft", "known_error": "In our r²SCAN tests, work functions were 0.2 eV too low on average and up to 0.7 (37 faces of 16 crystals), and five elements' mean surface energies within 21% of measurement; compounds' are untested."}, "notes": ["The surface stress is rough: in our test on one face of a metal, it went from 0.8 to 1.9 N/m with the mesh and the thickness.", "The cut leaves half of one plane on each side, and a face that ends in a whole plane can have very different values.", "The cut breaks 24.3 Sc–Ge (2.73 to 3.00 Å), 16.2 Sc–Sc (3.34 to 3.69 Å) and 2.0 Ge–Ge (2.65 Å) bonds per nm², for the two new faces together.", "The slab is bare and stoichiometric. A learned potential (PET-OMat) chose its cut and starting positions, from which r²SCAN relaxed it. A reconstruction may have been missed, and no other thickness was tried."], "caution": "Some of these results are doubtful; see the notes after them.", "structure": {"cell": {"a": 7.162, "b": 13.773, "c": 7.228}, "sites": [["Sc", "4c", 0.2128, 0.25, 0.0025], ["Sc", "8d", 0.0332, 0.1009, 0.6762], ["Sc", "8d", 0.1204, 0.6191, 0.8384], ["Ge", "4c", 0.08, 0.25, 0.3801], ["Ge", "4c", 0.3406, 0.25, 0.6412], ["Ge", "8d", 0.2199, 0.0434, 0.0312]], "relaxed_in": "r²SCAN", "starting_structure": "a calculated one from the Materials Project", "slab": {"atoms": 72, "thickness_A": 14.5, "surface_cell": {"a": 7.16, "b": 13.77, "gamma": 90.0}}}, "values": {"surface_energy_J_per_m2": 1.45, "work_function_eV": 3.99, "tensile_surface_stress_averaged_over_directions_N_per_m": 0.7, "outer_atoms_move_out_from_slab_middle_A": {"Sc": -0.02}}, "ground_state": {"method": "r²SCAN", "program": "dft", "energy_above_hull_meV_per_atom": 0, "magnetic_order": "none"}, "notes_on_the_results": {"notes": ["Another cut of this face, which the learned potential puts about as low or lower, wasn't calculated to the end or failed a check."]}, "run_times": {"this_property": ["The learned potential PET-OMat, first guess at the structure, which DFT may not use (36 atoms): 8 s on 4 vCPUs (Intel Xeon).", "The learned potential PET-OMat, screening and relaxations of candidate slabs, 3 runs (at most 112 atoms): from 69 s (1 face) to 5.3 min (12 faces) on 16 vCPUs, summing to 7.7 min.", "r²SCAN relaxation in a fixed cell, 5 runs (cell with vacuum): from 39 s (36 atoms, 30 k-points, 5 steps) to 3.8 min (72 atoms, 18 k-points, 6 steps) on 16 vCPUs (AMD EPYC), summing to 11 min.", "r²SCAN single point, 2 runs (36 atoms): 4 s (64 k-points, cell with vacuum) and 5 s (320 k-points) on one H100 GPU.", "r²SCAN single point, 6 runs: from 78 s (36 atoms, 320 k-points) to 3.3 min (72 atoms, 32 k-points, cell with vacuum) on 16 vCPUs (AMD EPYC), summing to 12 min.", "Together these used 8.3 vCPU-hours and 9 s of an H100.", "These runs were for 5 cuts of its faces together."]}}